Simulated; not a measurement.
{"formula": "NbSbF10", "space_group": "P-1", "property": "relaxed structure and formation energy", "method": {"name": "r²SCAN+rVV10", "program": "dft", "known_error": "On crystals of molecules or chains in our tests, it missed measured formation enthalpies by 0.07 eV per atom and volumes by 3% on average; but in 131 F-rich crystals, r²SCAN+rVV10, mostly without a U, made every volume smaller than the measured one, by 6% on average. Its competing phases and elements may have used any of our builds. Put on one zero, their energies agreed within 0.13 meV per atom in nine of ten, but about one magnetic run in fifty ended in another state."}, "notes": ["A learned potential took the relaxation's first steps, and DFT finished it. No distortion of lower symmetry was looked for, except any that an order of spins or orbitals brings, so the crystal may be unstable against one.", "The values with spin–orbit coupling rest on a further run, with no atom moved. All the others leave it out.", "The hull is built from a list of measured and predicted phases of these elements, in the same method. Most of those were relaxed by a learned potential and then loosely by DFT, which in a few left the potential's cell as it was.", "In our tests the cohesive energies of 22 transition metals missed by 0.4 eV per atom on average, and a compound carries its elements' errors in proportion.", "A label such as F1 counts that element's sites, in the structure's order.", "The formation energy is relative to bcc Nb, rhombohedral Sb and F₂ molecules.", "Our list of phases has no other structure of this formula, so none was compared.", "The gap of a halide in r²SCAN+rVV10 is typically 25 to 35% too narrow, by our tests."], "caution": "Some of these results are doubtful; see the notes after them.", "values": {"formation_energy_eV_per_atom": -2.906, "energy_above_hull_meV_per_atom": 0, "cohesive_energy_eV_per_atom": 4.44, "band_gap_eV": 5.46, "gap_is_direct": true, "least_direct_gap_eV": 5.46, "density_g_per_cm3": 3.95, "volume_Å3_per_atom": 14.18, "magnetic_order": "none", "formation_energy_with_spin_orbit_eV_per_atom": -2.902, "band_gap_with_spin_orbit_eV": 5.45, "least_direct_gap_with_spin_orbit_eV": 5.45, "dimensions_of_bonding": 1, "is_polar": false, "nearest_neighbours_Å": {"Nb–F": 1.81, "Sb–F": 1.86}, "neighbours": {"Nb": "6 F (4 at 1.81 to 1.85 and 2 at 2.19 Å) [NbF₆ octahedron, uneven bonds, angles 76 to 103°]", "Sb": "6 F at 1.86 to 1.97 Å [SbF₆ octahedron, angles 84 to 97°]", "F1, F2, F4 and F10": "1 Nb at 1.81 to 1.85 Å", "F3 and F7": "1 Sb at 1.96 to 1.97 Å and 1 Nb at 2.19 Å (Sb–F–Nb 155 to 157°)", "F5, F6, F8 and F9": "1 Sb at 1.86 to 1.87 Å"}, "lowest_mixture_of_other_formulas": [{"formula": "NbF5", "space_group": "C2/m", "share_of_atoms": 0.5, "formation_energy_eV_per_atom": -3.36, "structure_is_from": "the Materials Project"}, {"formula": "SbF5", "space_group": "I4/m", "share_of_atoms": 0.5, "formation_energy_eV_per_atom": -2.438, "structure_is_by_analogy": true}], "energy_above_that_mixture_meV_per_atom": -7}, "measured": ["Measured at an unlisted temperature: a = 5.640 Å, b = 7.380 Å, c = 9.580 Å, α = 87.20°, β = 73.50° and γ = 80.10° (Journal of the Chemical Society. Dalton Transactions, Inorganic Chemistry, page 2325, 1972; COD 4031238). The relaxed volume is 9.6% smaller. In the measured cell, the relaxed fractional coordinates put the farthest atom 0.42 Å from its measured place. One Sb atom's 6 nearest F in the measured crystal lie at a mean of 1.85 Å, and in the relaxed one the same atoms lie at a mean of 1.90 Å. Either the calculation or the measurement may be at fault, since published coordinates are often much less sure than the cell.", "Measured: volume 15.69 Å³/atom (diffraction)."], "structure": {"cell": {"a": 5.526, "b": 7.082, "c": 9.167, "alpha": 87.46, "beta": 74.67, "gamma": 79.64}, "sites": [["Nb", "2i", 0.1698, 0.3587, 0.2123], ["Sb", "2i", 0.4712, 0.2316, 0.6876], ["F", "2i", -0.0309, 0.8172, 0.8606], ["F", "2i", 0.0438, 0.3345, 0.4171], ["F", "2i", 0.2099, 0.4644, 0.7411], ["F", "2i", 0.2018, 0.5356, 0.0567], ["F", "2i", 0.2139, 0.0955, 0.6862], ["F", "2i", 0.258, 0.975, 0.3566], ["F", "2i", 0.2931, 0.5946, 0.3039], ["F", "2i", 0.4352, 0.197, 0.8955], ["F", "2i", 0.4837, 0.7017, 0.5154], ["F", "2i", 0.501, 0.2432, 0.1794]], "relaxed_in": "r²SCAN+rVV10", "before_relaxation": {"source": "a measured one from the Crystallography Open Database", "space_group": "P-1", "cell": {"a": 5.64, "b": 7.38, "c": 9.58, "alpha": 87.2, "beta": 73.5, "gamma": 80.1}, "sites": [["Nb", "2i", 0.1625, 0.3794, 0.2205], ["Sb", "2i", 0.4664, 0.2343, 0.685], ["F", "2i", 0.0002, 0.7791, 0.8385], ["F", "2i", 0.0681, 0.3387, 0.4145], ["F", "2i", 0.1939, 0.4396, 0.7072], ["F", "2i", 0.1955, 0.5486, 0.0735], ["F", "2i", 0.2422, 0.0837, 0.6744], ["F", "2i", 0.2676, 0.9449, 0.336], ["F", "2i", 0.3274, 0.5833, 0.3024], ["F", "2i", 0.3916, 0.2261, 0.8781], ["F", "2i", 0.4645, 0.7054, 0.5077], ["F", "2i", 0.4732, 0.2494, 0.1671]]}}, "notes_on_the_results": {"notes": ["The crystal's relaxation moved far from the starting structure.", "Its volume ends 10% smaller than in the measured structure from which it began. The calculation leaves out thermal and zero-point expansion.", "Through its 6 F, Nb shares corners with 2 Sb. Through its 6 F, Sb shares corners with 2 Nb.", "The strongest bonds, judged by their lengths, form chains, and the shortest contact between those is F–F at 2.62 Å.", "No moments survive from a start with parallel spins.", "The band gap is direct, at Γ."]}, "run_times": {"relaxation_and_ground_state": ["The learned potential PET-MAD, first guess at the structure, which DFT may not use (24 atoms): 22 s on 4 vCPUs (Intel Xeon).", "r²SCAN+rVV10 single point (24 atoms, 32 k-points, spin-polarised): 12 s on 16 vCPUs (AMD EPYC).", "r²SCAN+rVV10 single point (24 atoms, 18 k-points): 10 s on 4 vCPUs (AMD EPYC).", "r²SCAN+rVV10 relaxation, 2 runs (24 atoms): 20 s (140 k-points, 2 steps) and 22 s (32 k-points, 11 steps) on 16 vCPUs (AMD EPYC).", "r²SCAN+rVV10 single point with band energies, 2 runs (24 atoms, 32 k-points): 8 s (bands at 7 k-points) and 20 s (bands at 130 k-points) on 16 vCPUs (AMD EPYC).", "r²SCAN+rVV10+SOC single point with band energies (24 atoms, 18 k-points, bands at 12 k-points): 17 s on 16 vCPUs (AMD EPYC).", "Together these used 29 vCPU-minutes."]}}